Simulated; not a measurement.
{"property": "core-level binding energies and their shifts (XPS)", "surface": "bare Ta(110)", "species": "HfCp(NMe2)3 ((cyclopentadienyl)tris(dimethylamido)hafnium), adsorbed whole. Its Hf is bonded to 1 Ta of the surface; 1 of its C is bonded to 1 Ta of the surface; 4 of its C are each bonded to 2 Ta of the surface; 2 of its N are each bonded to 1 Ta of the surface. Within the adsorbate 4 Hf–C bonds opened and 1 Hf–H bond formed.", "structure_from": "r²SCAN+rVV10 in our DFT code relaxed it, after a search with a learned potential. It's the lowest structure found in which the adsorbate stays whole, and its reactions, which may lead lower, weren't searched for. In that functional it lies at -4.63 eV from the clean slab and the free adsorbate.", "series": ["Core levels after adsorption of compounds of Hf on bare Ta(110), changing the ligands", "Core levels after adsorption of HfCp(NMe2)3 on the close-packed faces of bare metals, changing the metal"], "slab": "The slab was cut from the bulk crystal, with 4 atomic layers. The lowest 2 are held at the bulk's places. Here its cell has 64 Ta, Hf, 11 C, 23 H and 3 N in all, on 1.23 nm², which makes 0.81 of the added species per nm².", "definition": "A binding energy is the energy that takes one electron out of that atom's core shell, with the other electrons relaxed and the nuclei held, as in the main line of an X-ray photoelectron spectrum (XPS). It counts from the Fermi level. For a shift from a gas, the clean face's work function is added. A shift is this line less the other, so that a positive one is a higher binding energy. Its initial-state part is the change in the depth of the shell's Kohn–Sham level without a hole, and its final-state part is the rest, which is negative where the hole is better screened. Satellites, multiplets and vibrations are left out.", "method": "Plane-wave PAW DFT in VASP 6.6.1, in r²SCAN, RPBE and PBEsol, all on that one structure, with a cutoff of 450 eV, real-space projectors, Gaussian smearing of 0.15 eV, a shifted 3×3 mesh, and the Coulomb kernel cut off across the vacuum. The PAW files are Ta_pv, Hf_sv_GW, C, H and N_GW. Each energy is the difference of two self-consistent total energies, with and without the hole (ΔSCF). The hole is spherical and has no spin, and the rest of the core is frozen. The runs have no spin. The electron goes to the Fermi level. Our own classical correction, for a charge and its mirror image with the calculated dipole, takes out the repulsion of the hole's periodic images. Charges are Bader's, from critic2, and count the hole's own. They're only a rough guide to a shift, since a hole makes its atom's basin swell, and the border between two atoms of one element moves easily. So a species' gain of Bader electrons overstates what the hole draws from the slab, most of all where its atom is bonded to the surface. A bond here is a distance within about 0.4 Å of the sum of two covalent radii.", "scale": "The calculation gives only differences, so each functional is made to match one measured line of each element, which no shift depends on: Hf 4f7/2 at 14.2 eV from the Fermi level in hafnium (as given by the X-Ray Data Booklet); N 1s at 405.52 eV in NH3 gas (as given by Jana and Herbert, 2023); C 1s at 290.84 eV in CH4 gas (as given by Wang and Chong, 2025); Ta 4f7/2 at 21.6 eV from the Fermi level in tantalum (as given by the X-Ray Data Booklet).", "known_errors": "Our lab check was on faces of metals, clean and with atoms or small molecules. r²SCAN missed 19 measured shifts of the substrate's own top atoms by 0.07 eV on average, or 20% of their mean size (RPBE by 0.06 eV and PBEsol by 0.06 eV), and by 0.1 at most, and had the right sign in 15 of the 15 of 0.2 eV or more. It missed 34 binding energies by 0.20 eV on average, or 0.05% (RPBE by 0.26 eV and PBEsol by 0.27 eV), and by 0.7 at most. In a change of those from one species or surface to another it missed by 0.29 eV, or 23% of the changes' mean size. That met our own marks. It had no case like this one, with such a species on this sort of substrate, so these values' errors may be larger. A transition metal's own line in a compound is less sure: r²SCAN missed 6 measured shifts of Ti, Cr, Fe and Co between gases by 0.45 eV on average, or 18% (HSE06 by 0.30 eV). The scale of Hf is set in a metallic crystal, and carries over to other materials less well. On such scales r²SCAN's binding energies of gases were off from measurements by -0.1 to +0.1 eV for Sn, -1.2 to -0.3 eV for Ti, -1.1 to -0.3 eV for Cr, +0.3 to +0.4 eV for Fe and +0.2 to +0.9 eV for Co (at most 0.3%), and no other element was tested. A distance between such a line and another element's has that error too, and shifts between like compounds should be surer. On the molecules by which we chose the PAW files, r²SCAN's shifts differed on average from those of all-electron PySCF, whose whole core relaxes, by 0.04 eV for Hf (2%; 3 molecules; 0.25 eV in the final-state part alone), 0.04 eV for N (1%; 8 molecules; 0.02 eV in the final-state part alone), 0.05 eV for C (1%; 10 molecules; 0.03 eV in the final-state part alone) and 0.19 eV for Ta (6%; 3 molecules; 0.07 eV in the final-state part alone). In tests on Al, Cu or Ru, a line moved by 0.02 eV on average and 0.07 at most with the holes twice as far apart, at the same coverage (6 holes, in PBEsol); by 0.01 eV on average and 0.02 at most with a finer k-mesh (6 holes, in PBEsol); by 0.04 eV on average and 0.14 at most with a cutoff of 600 eV and exact projectors (6 holes, in r²SCAN). At the top of a tall species the holes' distance moved one by 0.11 eV. No thicker slab of a metal was tested. No shift of a surface species from a free molecule was checked against measurements, and such a one also has the error of the face's vacuum level. The lines are for this coverage, and include the field of the species in the other cells. In three PBEsol tests outside metals, a quarter of the coverage moved a line by 0.14 to 0.37 eV, or 14 to 27% of the species' change to the vacuum level. A line also depends on its structure: bonds 0.02 Å shorter moved one molecule's Hf 4f by 0.22 eV.", "doubts_on_the_structure": ["It counts as whole, but has 4 Hf–C bonds stretched by over 18%, and so has gone part of the way to a reaction."], "substrate": {"about": "Its own lines are of a hole in a supercell of 64 atoms of the bulk crystal, at the slab's calculated lattice. The scales' crystals have lattices of their own, so even a pure metal's line can differ a little from the one that sets its scale.", "binding_energy_eV": {"Ta 4f7/2": {"r²SCAN": 21.57, "RPBE": 21.57, "PBEsol": 21.57}}, "clean_face's_work_function_eV": {"r²SCAN": 4.89, "RPBE": 4.66, "PBEsol": 4.88}, "work_function_with_the_species_in_r²SCAN_eV": 3.08}, "lines": [{"line": "Hf 4f7/2", "atom": "Hf1", "which_is": "Hf in HfCp(NMe2)3, bonded to 3 N, H and C, and to Ta of the surface", "atoms_like_it_with_itself": 1, "bond_lengths_ang": {"N": [2.08, 2.15, 2.15], "H": [2.26], "C": [2.38], "surface Ta": [2.98]}, "height_over_the_clean_face's_outermost_heavy_atom_ang": 2.8, "binding_energy_eV": {"r²SCAN": 15.04, "RPBE": 14.95, "PBEsol": 14.86}, "shifts": [{"from": "free HfCp(NMe2)3's Hf bonded to 3 N and 5 C", "eV": {"r²SCAN": -0.52, "RPBE": -0.62, "PBEsol": -0.43}, "initial-state_part_in_r²SCAN_eV": 2.01, "final-state_part_in_r²SCAN_eV": -2.53}], "in_r²SCAN": {"bader_charge_without_and_with_the_hole_e": [2.0, 1.57], "species'_gain_of_bader_electrons_with_the_hole": 1.19, "correction_for_the_hole's_images_already_included_eV": 0.0}}, {"line": "N 1s", "atom": "N2", "which_is": "N in HfCp(NMe2)3, bonded to 2 C and Hf, and to Ta of the surface", "atoms_like_it_with_itself": 2, "bond_lengths_ang": {"C": [1.47, 1.47], "Hf": [2.15], "surface Ta": [2.3]}, "height_over_the_clean_face's_outermost_heavy_atom_ang": 2.5, "binding_energy_eV": {"r²SCAN": 398.73, "RPBE": 398.75, "PBEsol": 398.88}, "shifts": [{"from": "free HfCp(NMe2)3's N bonded to 2 C and Hf (the mean of 3 such atoms, at 402.88 eV in r²SCAN, which lie from 402.71 to 402.98)", "eV": {"r²SCAN": 0.74, "RPBE": 0.58, "PBEsol": 0.69}, "initial-state_part_in_r²SCAN_eV": 2.77, "final-state_part_in_r²SCAN_eV": -2.03}], "in_r²SCAN": {"bader_charge_without_and_with_the_hole_e": [-1.32, -1.23], "species'_gain_of_bader_electrons_with_the_hole": 0.64, "correction_for_the_hole's_images_already_included_eV": -0.01}}, {"line": "C 1s", "atom": "C3", "which_is": "C in HfCp(NMe2)3, bonded to H and 2 C, and to 2 Ta of the surface", "atoms_like_it_with_itself": 4, "bond_lengths_ang": {"H": [1.09], "C": [1.5, 1.55], "surface Ta": [2.33, 2.41]}, "height_over_the_clean_face's_outermost_heavy_atom_ang": 1.9, "binding_energy_eV": {"r²SCAN": 284.02, "RPBE": 284.1, "PBEsol": 284.23}, "shifts": [{"from": "free HfCp(NMe2)3's C bonded to H, 2 C and Hf", "eV": {"r²SCAN": -1.02, "RPBE": -1.08, "PBEsol": -0.88}, "initial-state_part_in_r²SCAN_eV": 1.56, "final-state_part_in_r²SCAN_eV": -2.58}], "in_r²SCAN": {"bader_charge_without_and_with_the_hole_e": [-0.43, -1.18], "species'_gain_of_bader_electrons_with_the_hole": 0.79, "range_of_the_like_atoms'_initial-state_shifts_from_this_one_eV": [0.0, 0.19], "correction_for_the_hole's_images_already_included_eV": 0.0}}, {"line": "C 1s", "atom": "C4", "which_is": "C in HfCp(NMe2)3, bonded to H, 2 C and Hf, and to Ta of the surface", "atoms_like_it_with_itself": 1, "bond_lengths_ang": {"H": [1.11], "C": [1.5, 1.5], "Hf": [2.38], "surface Ta": [2.2]}, "height_over_the_clean_face's_outermost_heavy_atom_ang": 2.4, "binding_energy_eV": {"r²SCAN": 284.52, "RPBE": 284.55, "PBEsol": 284.68}, "shifts": [{"from": "free HfCp(NMe2)3's C bonded to H, 2 C and Hf", "eV": {"r²SCAN": -0.5, "RPBE": -0.6, "PBEsol": -0.4}, "initial-state_part_in_r²SCAN_eV": 1.93, "final-state_part_in_r²SCAN_eV": -2.43}], "in_r²SCAN": {"bader_charge_without_and_with_the_hole_e": [-0.52, -1.28], "species'_gain_of_bader_electrons_with_the_hole": 0.84, "correction_for_the_hole's_images_already_included_eV": 0.0}}, {"line": "N 1s", "atom": "N5", "which_is": "N in HfCp(NMe2)3, bonded to 2 C and Hf", "atoms_like_it_with_itself": 1, "bond_lengths_ang": {"C": [1.44, 1.45], "Hf": [2.08]}, "height_over_the_clean_face's_outermost_heavy_atom_ang": 4.9, "doubt": "With a hole in every cell the work function is under 2 eV, so the species probably draws too many electrons. In one such test, putting the holes twice as far apart cut those by 30%, and the line by 0.11 eV. The hole draws much of an electron from the slab, although it lies over 4 Å above the surface. That state may be weak in a spectrum, whose main line would then lie higher.", "binding_energy_eV": {"r²SCAN": 398.37, "RPBE": 398.36, "PBEsol": 398.51}, "shifts": [{"from": "free HfCp(NMe2)3's N bonded to 2 C and Hf (the mean of 3 such atoms, at 402.88 eV in r²SCAN, which lie from 402.71 to 402.98)", "eV": {"RPBE": 0.2, "PBEsol": 0.32}, "initial-state_part_in_r²SCAN_eV": 1.97, "final-state_part_in_r²SCAN_eV": -1.59}], "in_r²SCAN": {"bader_charge_without_and_with_the_hole_e": [-1.29, -1.19], "species'_gain_of_bader_electrons_with_the_hole": 0.81, "correction_for_the_hole's_images_already_included_eV": -0.14}}, {"line": "C 1s", "atom": "C6", "which_is": "C in HfCp(NMe2)3, bonded to 3 H and N", "atoms_like_it_with_itself": 6, "bond_lengths_ang": {"H": [1.09, 1.1, 1.11], "N": [1.47]}, "height_over_the_clean_face's_outermost_heavy_atom_ang": 3.1, "binding_energy_eV": {"r²SCAN": 285.65, "RPBE": 285.6, "PBEsol": 285.56}, "shifts": [{"from": "free HfCp(NMe2)3's C bonded to 3 H and N", "eV": {"r²SCAN": -0.21, "RPBE": -0.41, "PBEsol": -0.29}, "initial-state_part_in_r²SCAN_eV": 2.04, "final-state_part_in_r²SCAN_eV": -2.25}], "in_r²SCAN": {"bader_charge_without_and_with_the_hole_e": [0.26, -0.82], "species'_gain_of_bader_electrons_with_the_hole": 0.61, "range_of_the_like_atoms'_initial-state_shifts_from_this_one_eV": [-0.1, 0.18], "correction_for_the_hole's_images_already_included_eV": -0.01}}, {"line": "Ta 4f7/2", "atom": "Ta7", "which_is": "surface Ta bonded to 10 Ta, and to 3 C and Hf of the species", "atoms_like_it_with_itself": 1, "bond_lengths_ang": {"Ta": "2.92 to 3.46", "species C": [2.2, 2.49, 2.5], "species Hf": [2.98]}, "height_over_the_clean_face's_outermost_heavy_atom_ang": 0.3, "binding_energy_eV": {"r²SCAN": 22.57, "RPBE": 22.5, "PBEsol": 22.48}, "shifts": [{"from": "the substrate's own line", "eV": {"r²SCAN": 1.0, "RPBE": 0.93, "PBEsol": 0.91}, "initial-state_part_in_r²SCAN_eV": 0.95, "final-state_part_in_r²SCAN_eV": 0.05}], "in_r²SCAN": {"bader_charge_without_and_with_the_hole_e": [0.47, -0.32], "correction_for_the_hole's_images_already_included_eV": 0.0}}, {"line": "Ta 4f7/2", "atom": "Ta8", "which_is": "surface Ta bonded to 10 Ta, and to 2 C of the species", "atoms_like_it_with_itself": 2, "bond_lengths_ang": {"Ta": "2.75 to 3.61", "species C": [2.25, 2.33]}, "height_over_the_clean_face's_outermost_heavy_atom_ang": 0.0, "binding_energy_eV": {"r²SCAN": 21.95, "RPBE": 21.91, "PBEsol": 21.9}, "shifts": [{"from": "the substrate's own line", "eV": {"RPBE": 0.34, "PBEsol": 0.33}, "initial-state_part_in_r²SCAN_eV": 0.4, "final-state_part_in_r²SCAN_eV": -0.02}], "in_r²SCAN": {"bader_charge_without_and_with_the_hole_e": [0.37, -0.37], "correction_for_the_hole's_images_already_included_eV": 0.0}}, {"line": "Ta 4f7/2", "atom": "Ta9", "which_is": "surface Ta bonded to 10 Ta, and to 2 C of the species", "atoms_like_it_with_itself": 1, "bond_lengths_ang": {"Ta": "2.81 to 3.46", "species C": [2.41, 2.41]}, "height_over_the_clean_face's_outermost_heavy_atom_ang": 0.2, "binding_energy_eV": {"r²SCAN": 22.33, "RPBE": 22.28, "PBEsol": 22.28}, "shifts": [{"from": "the substrate's own line", "eV": {"r²SCAN": 0.77, "RPBE": 0.71, "PBEsol": 0.71}, "initial-state_part_in_r²SCAN_eV": 0.83, "final-state_part_in_r²SCAN_eV": -0.06}], "in_r²SCAN": {"bader_charge_without_and_with_the_hole_e": [0.36, -0.36], "correction_for_the_hole's_images_already_included_eV": 0.0}}, {"line": "Ta 4f7/2", "atom": "Ta10", "which_is": "surface Ta bonded to 10 Ta, and to N of the species", "atoms_like_it_with_itself": 2, "bond_lengths_ang": {"Ta": "2.79 to 3.43", "species N": [2.29]}, "height_over_the_clean_face's_outermost_heavy_atom_ang": 0.3, "binding_energy_eV": {"r²SCAN": 22.15, "RPBE": 22.11, "PBEsol": 22.11}, "shifts": [{"from": "the substrate's own line", "eV": {"r²SCAN": 0.59, "RPBE": 0.55, "PBEsol": 0.55}, "initial-state_part_in_r²SCAN_eV": 0.64, "final-state_part_in_r²SCAN_eV": -0.05}], "in_r²SCAN": {"bader_charge_without_and_with_the_hole_e": [0.23, -0.54], "correction_for_the_hole's_images_already_included_eV": 0.0}}], "agreement_of_the_functionals": {"shifts_whose_sign_they_agree_on": 10, "shifts_whose_sign_they_disagree_on": 0, "their_mean_span": "0.13 eV, or 22% of the shifts' mean size"}, "clean_face's_top_atoms'_binding_energies_in_r²SCAN_eV": ["Ta bonded to 10 Ta, 0.0 Å deep: 21.91", "Ta bonded to 14 Ta, 2.2 Å deep: 21.58"], "structure": {"about": "In Å, with z along the outward normal. The atoms with lines are numbered, and the rest of the species and the slab's nearest atoms follow.", "cell_ang": [[11.41, 0.0, 0.0], [-3.803, 10.757, 0.0], [0.0, 0.0, 24.0]], "atoms": ["Hf1 0.00 0.00 0.00", "N2 -1.83 -1.10 -0.24", "C3 4.25 -2.09 -0.85", "C4 1.92 -1.36 -0.35", "N5 0.22 -0.12 2.06", "C6 -0.51 3.09 0.31", "Ta7 1.38 -0.98 -2.45", "Ta8 2.23 -3.79 -2.82", "Ta9 5.03 -3.55 -2.60", "Ta10 0.32 1.75 -2.51", "C 3.27 -0.89 -0.82", "C 1.93 -2.79 -0.82", "C 3.39 -3.31 -0.85", "H 5.02 -2.05 -0.08", "H 3.66 -0.01 -0.31", "H 1.74 -1.24 0.74", "H 1.23 -3.46 -0.31", "H 3.61 -4.05 -0.08", "N 0.42 2.10 -0.25", "C 1.74 2.38 0.33", "H -0.40 3.15 1.40", "H -0.28 4.10 -0.09", "H -1.54 2.86 0.05", "H 1.70 2.34 1.43", "H 2.10 3.37 0.02", "H 2.49 1.65 -0.01", "C -0.89 0.60 2.65", "C 1.07 -0.65 3.10", "H -1.53 -0.05 3.28", "H -0.55 1.44 3.28", "H -1.55 1.03 1.88", "H 1.47 0.15 3.74", "H 0.53 -1.35 3.76", "H 1.92 -1.19 2.68", "C -3.10 -0.59 0.30", "C -1.63 -2.44 0.34", "H -3.13 -0.72 1.39", "H -3.95 -1.17 -0.11", "H -3.25 0.45 0.04", "H -1.63 -2.39 1.44", "H -2.43 -3.13 0.02", "H -0.68 -2.87 0.01", "Ta 4.31 -0.84 -2.81", "Ta -1.54 -0.89 -2.51", "Ta 1.31 -5.00 -5.10", "Ta 7.10 -0.96 -2.83", "Ta 3.27 -6.37 -2.83", "Ta 3.22 -2.28 -4.99", "Ta -2.50 1.76 -2.83", "Ta -0.63 -3.62 -2.81", "Ta 3.20 1.80 -2.81", "Ta 4.18 -4.96 -5.01", "Ta 6.07 -2.29 -5.01", "Ta -0.55 0.39 -4.98", "Ta 6.15 -6.29 -2.82", "Ta 7.98 -3.71 -2.82", "Ta 1.33 3.08 -5.00", "Ta 2.28 0.41 -4.99", "Ta 0.37 -2.28 -4.99", "Ta 0.38 -6.28 -2.82", "Ta -1.49 3.07 -5.05", "Ta 7.03 -4.97 -5.04"]}, "run_times": ["the ground state of a slab in VASP, in PBEsol and then RPBE and then r²SCAN (102 atoms): 2,617 s on 16 vCPUs (Intel Xeon).", "a core hole of a slab in VASP, in PBEsol and then RPBE and then r²SCAN, 10 runs (102 atoms): 2,378 to 4,075 s each on 16 vCPUs (AMD EPYC, Intel Xeon)."]}